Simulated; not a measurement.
{"formula": "AgAuSe", "space_group": "Cc", "property": "Bader charges", "method": {"name": "r²SCAN+rVV10, with Bader's analysis of the density", "program": "our DFT code", "known_error": "In our tests on over 100 crystals, our DFT code's and VASP's mean charges of an element differed by 0.01 e in the median, and by about 0.3 e at most, in perchlorates, where our DFT code's match a calculation with all the electrons."}, "notes": ["A Bader charge is not an oxidation state: in a salt it's usually smaller, and in an alloy it also counts how the atoms share the space.", "Our own script averages the atoms' charges, and gives any maximum of the density on a bond between two like atoms of a non-metal or metalloid to those atoms.", "The values leave out spin–orbit coupling.", "The remaining notes are on the crystal's structure and ground state.", "r²SCAN+rVV10 puts Cu's and Ag's filled d levels too high, so such a compound's gap is typically 0.6 to 1.1 eV too narrow, and can close."], "values": {"mean_charges_e": {"Ag": 0.36, "Au": -0.06, "Se": -0.29}, "mean_basin_volumes_Å3": {"Ag": 22.1, "Au": 26.2, "Se": 25.9}}, "structure": {"cell": {"a": 8.427, "b": 5.039, "c": 7.043, "beta": 97.39}, "sites": [["Ag", "4a", 0, 0.2031, 0], ["Au", "4a", 0.198, 0.4975, 0.285], ["Se", "4a", 0.2122, 0.1683, 0.5394]], "relaxed_in": "r²SCAN+rVV10", "starting_structure": "a calculated one from the Alexandria database"}, "ground_state": {"method": "r²SCAN+rVV10", "program": "our DFT code", "energy_above_hull_meV_per_atom": 78, "magnetic_order": "none"}, "notes_on_the_results": {"notes": ["The remaining notes are on the crystal's structure and ground state.", "Another structure of this formula, one from Alexandria in space group C2/m, lies 57 meV per atom below the crystal."]}, "run_times": {"this_property": ["Our DFT code, r²SCAN+rVV10 single point with Bader charges (6 atoms, 288 k-points): 30 s on 4 vCPUs (AMD EPYC)."]}}